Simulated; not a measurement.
{"formula": "SbSI", "space_group": "Pnma", "property": "relaxed structure and ground state", "method": {"name": "MS2", "program": "VASP 6.6.1", "in_general": "The crystal is relaxed with density functional theory in VASP, a plane-wave PAW code, using MS2, a meta-GGA functional, with spin. DFT starts from a learned potential's guess (PET-MAD or PET-OMat) where that lies near the starting structure, and from the starting structure too where the guess goes far. A few collinear magnetic orders are tried wherever a moment survives, and the relaxation keeps the starting symmetry unless such an order lowers it. All this is at 0 K, for perfectly ordered crystals, without zero-point energy, spin–orbit coupling, a Hubbard U or long-range dispersion forces. VASP gives the energies, forces and stresses, and our own optimiser moves the atoms and the cell, with the stress corrected for the finite cutoff. In our tests, runs on one structure settled in states up to 0.17 eV per atom apart, and volumes were up to 8% too small.", "caveats": ["Spin–orbit coupling, which is left out, may narrow this gap. In our tests on 207 iodides, pooled over methods from PBE and r²SCAN to hybrids and G₀W₀, it took 0.2 eV off the gap in the median, and up to 0.5."]}, "values": {"volume_Å3_per_atom": 31.38, "density_g_per_cm3": 4.95, "formation_energy_eV_per_atom": -0.327, "band_gap_eV": 1.87, "least_direct_gap_eV": 1.99, "magnetic_order": "none"}, "structure": {"cell": {"a": 8.696, "b": 4.072, "c": 10.634}, "sites": [["Sb", "4c", 0.108, 0.25, 0.125], ["S", "4c", 0.3433, 0.25, 0.463], ["I", "4c", 0.0265, 0.25, 0.6841]], "relaxed_in": "MS2", "starting_structure": "a measured one from the Crystallography Open Database", "before_relaxation": {"space_group": "Pnma", "cell": {"a": 8.52, "b": 4.1, "c": 10.13}, "sites": [["Sb", "4c", 0.1189, 0.25, 0.1243], ["S", "4c", 0.3404, 0.25, 0.4502], ["I", "4c", 0.008, 0.25, 0.6724]]}}, "measured": ["Measured at an unlisted temperature: a = 8.520 Å, b = 4.100 Å and c = 10.130 Å (Kikuchi et al., Journal of the Physical Society of Japan 23, 337, 1967; COD 1537520). The relaxed volume is 6.4% larger. In the measured cell, the relaxed fractional coordinates put every atom within 0.20 Å of its measured place."], "notes_on_the_results": {"notes": ["Relaxed SbSI: space group Pnma, 12 atoms in the primitive cell, 31.38 Å³ per atom, 4.95 g/cm³", "Neighbours: Sb has 3 S (1 at 2.48 and 2 at 2.70 Å) and 2 I at 3.10 Å. S has 3 Sb (1 at 2.48 and 2 at 2.70 Å). I has 2 Sb at 3.10 Å (82° apart). The shortest Sb–Sb distance is 3.84 Å.", "The strongest bonds, judged by their lengths, form chains, and the shortest contact between those is S–I at 3.62 Å.", "Formation energy: −0.327 eV per atom, from rhombohedral Sb (space group R-3m), orthorhombic S₈ (space group Fddd) and solid I₂ (space group Cmce).", "Magnetism: no moments survive from a start with parallel spins.", "Band gap (MS2): 1.87 eV, indirect, from a point near k = (0.47, 0.14, 0) to a point near k = (0.33, 0, 0.44). The least direct gap is 1.99 eV, at a point near k = (0.23, 0, 0.28). Spin–orbit coupling, which is left out, may narrow this gap. In our tests on 207 iodides, pooled over methods from PBE and r²SCAN to hybrids and G₀W₀, it took 0.2 eV off the gap in the median, and up to 0.5. Here k is in the reciprocal axes of the conventional cell."]}, "run_times": {"this_calculation": ["VASP, MS2 single point (12 atoms, 16 k-points, spin-polarised, light settings): 4.4 min on 4 vCPUs (AMD EPYC).", "The learned potential PET-OMat, finite-difference Hessian to precondition DFT's relaxation, 2 runs (12 atoms): 8 to 11 s each on 4 vCPUs (Intel Xeon).", "VASP, MS2 relaxation (12 atoms, 16 k-points, 8 steps): 21 min on 4 vCPUs (AMD EPYC).", "VASP, MS2 relaxation (12 atoms, 60 k-points, 5 steps): 9.6 min on 16 vCPUs (AMD EPYC).", "VASP, MS2 single point with band energies (12 atoms, 36 k-points, bands at 187 k-points): 10 min on 16 vCPUs (Intel Xeon).", "Together these used 7.0 vCPU-hours."]}}